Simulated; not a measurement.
{"formula": "Ba2SrCa7", "space_group": "Cmmm", "property": "plasma frequency and Fermi velocity", "method": {"name": "r²SCAN", "program": "The DFT code and BoltzTraP2 26.3.1", "known_error": "In our tests on 28 metals, its plasma frequencies missed the measured ones by 13% in the median and were mostly too high, most of all in the magnets Fe and FeSn, at 1.7 and 2.6 times the measured."}, "notes": ["BoltzTraP2 interpolated the bands from 1356 irreducible k-points. The sums over the Fermi surface are at 300 K, without spin–orbit coupling. The plasma frequency is Drude's, unscreened. All electrons are taken to have one mean free path λ, which isn't calculated. Correlations that make electrons heavier are left out.", "These are the figures of the magnetic order that is given, and can change much with that order."], "caution": "The crystal's structure or ground state is in some doubt; see the notes after the results.", "structure": {"cell": {"a": 7.511, "b": 33.719, "c": 3.926}, "sites": [["Ba", "4i", 0, 0.207, 0], ["Sr", "2c", 0.5, 0, 0.5], ["Ca", "2a", 0, 0, 0], ["Ca", "4j", 0, 0.3183, 0.5], ["Ca", "8p", 0.249, 0.4029, 0]], "relaxed_in": "r²SCAN", "starting_structure": "a calculated one from the Alexandria database"}, "values": {"plasma_frequency_eV": 1.37, "rms_fermi_velocity_1e5_m_per_s": 2.24, "resistivity_times_mean_free_path_1e-16_ohm_m2": 69.1, "lowest_plasma_frequency_eV": 0.55, "highest_plasma_frequency_eV": 1.99, "resistivity_times_mean_free_path_along_best_axis_1e-16_ohm_m2": 34.9, "resistivity_times_mean_free_path_along_worst_axis_1e-16_ohm_m2": 288}, "ground_state": {"method": "r²SCAN", "program": "dft", "energy_above_hull_meV_per_atom": 78, "magnetic_order": "ferromagnetic", "kind_of_order_is_decided_in_this_method": false}, "notes_on_the_results": {"notes": ["The plasma frequency is 1.99 eV along c, 1.16 along a and 0.55 along b, with a root mean square of 1.37.", "The resistivity times λ is 34.9 × 10⁻¹⁶ Ω m² along c, 88.4 along a and 288 along b, with a harmonic mean of 69.1.", "The mean plasma frequency is 0.90 eV for the majority spin and 1.03 eV for the minority spin, which add in squares. In these sums the two spins have 0.33 and 0.38 states per eV and atom, with root-mean-square velocities of 2.16 and 2.30 × 10⁵ m/s. With one relaxation time, the current's spin polarisation is 14%, in favour of the minority spin.", "The remaining notes are on the crystal's structure and ground state.", "DFT often gives a metal weak moments that the real one lacks, so this one's may not be real.", "In its magnetic order, a distortion shifts atoms by up to 0.02 Å, which is averaged out in the structure that is given."]}, "run_times": {"this_property": ["r²SCAN single point with band energies, 10 runs (10 atoms, 180 k-points, spin-polarised): from 1.8 min (bands at 35 k-points) to 4.3 min (bands at 678 k-points) on 16 vCPUs, summing to 31 min.", "BoltzTraP2, band interpolation and Boltzmann transport, 5 runs (10 atoms): from 4 s (22 bands, 35 irreducible k-points) to 12 s (25 bands, 1,356 irreducible k-points) on 4 vCPUs, summing to 34 s.", "Together these used 8.3 vCPU-hours."]}}